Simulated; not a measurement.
{"formula": "Bi5CuS8", "space_group": "C2", "property": "phonon spectrum", "method": {"name": "harmonic phonons by finite displacements in r²SCAN", "program": "The DFT code for the forces and phonopy 4.13 for the interpolation, with our own scripts for the force constants and sums", "known_error": "In our tests of r²SCAN on insulators without moments, the highest optical frequency at Γ, without any longitudinal shift, was typically 1.3% from the measured one (91 crystals) and the entropy at 298 K 1.2% (62), with nine in ten within about 6 and 4%, but one soft polar mode was 30% too low."}, "notes": ["The force constants are from frozen waves at 6 distinct wavevectors, on a superlattice that is at least 8 Å across.", "The LO–TO splitting is from Born charges and ε∞ found by perturbation theory with r²SCAN.", "The optical frequencies at Γ are without the shift of the longitudinal modes.", "The sums over the modes are given whether or not the crystal survives to each temperature, and leave out anharmonicity and thermal expansion.", "An instability between the calculated wavevectors could be missed, as could a weak one to a uniform strain.", "The Debye temperature is that of a Debye spectrum with the same mean frequency, and can lie far from the usual one, which rests on the sound waves.", "The dispersion's lines are in the reciprocal axes of the conventional cell, and run from Γ up to the wave that doubles the primitive cell. A point with * is interpolated, which is least sure for the lowest branches, and can make a real mode imaginary. At ζ = 0 the longitudinal modes have their shift for that direction. On a superlattice under 10 Å across, a low mode with * can be off by half or more, as one was in our test of HfVGe. Here the interpolation may well make the lowest modes too soft.", "Wavevectors q are in the reciprocal axes of the conventional cell.", "The vibrations are calculated without spin–orbit coupling, which can shift them with such heavy atoms.", "The remaining notes are on the crystal's structure and ground state.", "r²SCAN puts Cu's and Ag's filled d levels too high, so such a compound's gap is typically 0.6 to 1.1 eV too narrow, and can close.", "With spin–orbit coupling a gap in r²SCAN is usually too narrow, so it needn't be nearer the real one than the gap without."], "caution": "Some of these results are doubtful; see the notes after them.", "values": {"has_imaginary_modes": false, "highest_frequency_cm-1": 316, "optical_frequencies_at_gamma_cm-1": [22, 35, 41, 43, 48, 50, 57, 60, 64, 66, 70, 80, 90, 94, 96, 110, 119, 134, 136, 141, 163, 169, 184, 186, 205, 214, 219, 220, 224, 233, 235, 239, 248, 262, 268, 274, 290, 304, 315], "highest_longitudinal_frequency_at_gamma_cm-1": 316, "frequencies_at_zone_boundary_cm-1": {"q = (0, 0, 1/2)": [15, 19, 23, 24, 36, 39, 42, 43, 53, 58, 62, 62, 68, 70, 72, 95, 96, 108, 112, 118, 134, 136, 137, 167, 169, 189, 204, 212, 220, 222, 223, 232, 233, 235, 246, 248, 265, 268, 283, 289, 304, 316], "q = (1, 0, 0)": [25, 34, 37, 40, 40, 41, 41, 43, 48, 50, 68, 72, 76, 77, 82, 88, 97, 105, 109, 116, 129, 141, 147, 172, 172, 195, 205, 207, 208, 217, 220, 226, 231, 232, 252, 256, 261, 267, 287, 287, 303, 314], "q = (1, 0, 1/2)": [25, 33, 37, 37, 39, 41, 42, 47, 47, 48, 69, 70, 77, 78, 79, 90, 97, 108, 114, 114, 131, 142, 148, 167, 173, 192, 202, 206, 209, 218, 220, 226, 232, 233, 252, 256, 263, 270, 283, 289, 304, 314], "q = (1/2, 1/2, 1/2)": [35, 37, 39, 49, 50, 52, 57, 59, 61, 63, 70, 75, 84, 88, 92, 95, 101, 108, 110, 119, 132, 136, 157, 159, 179, 186, 190, 195, 207, 214, 224, 226, 230, 233, 235, 247, 254, 261, 272, 280, 301, 304], "q = (1/2, 1/2, 0)": [37, 39, 40, 49, 50, 52, 57, 60, 61, 62, 69, 77, 82, 90, 92, 94, 101, 105, 109, 121, 131, 139, 155, 158, 183, 186, 190, 196, 206, 215, 220, 227, 229, 233, 238, 246, 255, 260, 274, 279, 300, 304]}, "dispersion_cm-1": {"(ζ, 0, 0)": {"ζ = 0": [0, 0, 0, 22, 36, 41, 44, 50, 53, 57, 60, 64, 66, 70, 80, 91, 94, 109, 114, 119, 134, 137, 160, 169, 173, 186, 190, 205, 214, 219, 224, 232, 235, 238, 247, 257, 262, 268, 274, 290, 304, 316], "ζ = 1/2*": [19, 23, 31, 37, 40, 42, 43, 45, 53, 54, 55, 65, 75, 78, 83, 84, 99, 106, 109, 120, 134, 141, 158, 166, 171, 188, 196, 207, 211, 217, 222, 226, 230, 234, 248, 261, 264, 268, 279, 291, 304, 316], "ζ = 1": [25, 34, 37, 40, 40, 41, 41, 43, 48, 50, 68, 72, 76, 77, 82, 88, 97, 105, 109, 116, 129, 141, 147, 172, 172, 195, 205, 207, 208, 217, 220, 226, 231, 232, 252, 256, 261, 267, 287, 287, 303, 314]}, "(0, ζ, 0)": {"ζ = 0": [0, 0, 0, 25, 35, 41, 43, 48, 50, 58, 60, 64, 70, 80, 90, 93, 96, 110, 118, 121, 136, 141, 163, 169, 184, 185, 203, 214, 219, 220, 224, 233, 233, 239, 246, 248, 263, 270, 274, 290, 304, 315], "ζ = 1/2*": [37, 38, 43, 49, 50, 56, 57, 59, 60, 62, 73, 74, 81, 86, 95, 96, 101, 106, 116, 119, 132, 148, 150, 155, 166, 180, 193, 201, 210, 217, 221, 224, 228, 234, 237, 248, 254, 262, 272, 280, 300, 304], "ζ = 1": [25, 34, 37, 40, 40, 41, 41, 43, 48, 50, 68, 72, 76, 77, 82, 88, 97, 105, 109, 116, 129, 141, 147, 172, 172, 195, 205, 207, 208, 217, 220, 226, 231, 232, 252, 256, 261, 267, 287, 287, 303, 314]}, "(0, 0, ζ)": {"ζ = 0": [0, 0, 0, 22, 35, 42, 43, 50, 53, 57, 61, 64, 66, 70, 80, 92, 94, 107, 110, 119, 134, 136, 141, 168, 169, 186, 205, 214, 219, 220, 224, 232, 234, 235, 246, 249, 262, 268, 283, 290, 304, 316], "ζ = 1/4*": [9, 12, 19, 22, 32, 42, 43, 50, 51, 58, 61, 64, 66, 70, 76, 94, 94, 108, 111, 118, 134, 136, 139, 168, 169, 188, 204, 213, 219, 221, 224, 232, 233, 235, 246, 248, 263, 268, 283, 290, 304, 316], "ζ = 1/2": [15, 19, 23, 24, 36, 39, 42, 43, 53, 58, 62, 62, 68, 70, 72, 95, 96, 108, 112, 118, 134, 136, 137, 167, 169, 189, 204, 212, 220, 222, 223, 232, 233, 235, 246, 248, 265, 268, 283, 289, 304, 316]}}, "density_of_states": {"bin_width_cm-1": 20, "percent_of_modes": [1, 8, 12, 10, 8, 7, 4, 5, 4, 5, 7, 11, 6, 4, 3, 5]}, "mean_frequency_cm-1": 149, "mean_frequency_by_element_cm-1": {"Bi": 72, "Cu": 101, "S": 203}, "debye_temperature_of_the_mean_frequency_K": 286, "widest_gap_cm-1": 7, "branch_groups": [{"branches": 40, "range_cm-1": [0, 292], "kinetic_energy_percent": {"S": 55, "Bi": 37}}, {"branches": 2, "range_cm-1": [299, 316], "kinetic_energy_percent": {"S": 94}}], "zero_point_energy_meV_per_atom": 27.7, "vibrational_free_energy_meV_per_atom": {"50 K": 26, "100 K": 20, "200 K": -5, "298 K": -40, "600 K": -193, "1000 K": -455}, "vibrational_entropy_J_per_K_mol_atoms": {"50 K": 7.3, "100 K": 16.5, "200 K": 30.3, "298 K": 39.4, "600 K": 56.4, "1000 K": 69.0}, "isochoric_heat_capacity_J_per_K_mol_atoms": {"50 K": 9.8, "100 K": 16.9, "200 K": 22.2, "298 K": 23.6, "600 K": 24.6, "1000 K": 24.8}, "isochoric_specific_heat_at_298_K_J_per_g_K": 0.242, "mean_on_site_force_constant_N_per_m": {"Bi": 95, "Cu": 47, "S": 86}, "rms_displacement_along_one_axis_at_298_K_Å": null, "rms_displacement_along_one_axis_at_0_K_Å": null, "rms_displacement_by_axis_at_298_K_Å": null}, "structure": {"cell": {"a": 13.155, "b": 4.054, "c": 14.283, "beta": 114.47}, "sites": [["Bi", "2a", 0, 0, 0], ["Bi", "4c", 0.1561, 0.5033, 0.8447], ["Bi", "4c", 0.2154, 0.5461, 0.3655], ["Cu", "2b", 0, 0.7221, 0.5], ["S", "4c", 0.0061, 0.9959, 0.8052], ["S", "4c", 0.1259, 1.0018, 0.4523], ["S", "4c", 0.1424, 0.5185, 0.6531], ["S", "4c", 0.1631, 0.4933, 0.0681]], "relaxed_in": "r²SCAN", "starting_structure": "a calculated one from the Materials Project"}, "ground_state": {"method": "r²SCAN", "program": "dft", "energy_above_hull_meV_per_atom": 11, "magnetic_order": "none"}, "notes_on_the_results": {"notes": ["No mode is imaginary at the wavevectors that were calculated. Between them the interpolation dips to 19i cm⁻¹ in a few modes, which is probably its own error. Calculated directly at q = (1/6, 1/6, 0), where it gave 16i, the lowest mode is 23 cm⁻¹.", "The zone's boundary is listed only where a wave doubles the cell. The softest mode there has 79% of its kinetic energy on Bi and 14% on S, and moves the atoms mostly along b. Bi moves furthest.", "The displacements are unsettled and may be far off, and the sums at 50 to 200 K are less sure than the rest, since they rest on the longest waves, which the interpolation makes too soft.", "The remaining notes are on the crystal's structure and ground state.", "Spin–orbit coupling takes the ground state's density of states at the Fermi level from 0.00 to 0.02 per eV per atom."]}, "run_times": {"this_property": ["r²SCAN single point, 236 runs: from 27 s (14 atoms, 200 k-points) to 11 min (84 atoms, 30 k-points) on 16 vCPUs (Intel Xeon), summing to 9.2 h.", "r²SCAN DFPT permittivity and Born charges with their ground state (14 atoms, 135 k-points, 270-point k-mesh for the density and further k-points of its own for the field's response): 3.4 min on 16 vCPUs (Intel Xeon).", "phonopy, phonon spectrum and thermal properties from given force constants (14 atoms): 12 s on 4 vCPUs (Intel Xeon).", "phonopy, phonon density of states from given force constants (14 atoms): 5 s on 4 vCPUs (Intel Xeon).", "phonopy, phonon dispersion from given force constants (14 atoms): 2 s on 4 vCPUs (Intel Xeon).", "Together these used 148 vCPU-hours."]}}